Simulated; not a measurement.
{"formula": "YMgAl", "space_group": "P6_3/mmc", "property": "electric field gradients and quadrupole couplings", "method": {"name": "r²SCAN", "program": "dft", "known_error": "In our tests on 74 crystals, 83 quadrupole couplings of various elements lay typically 10% from the measured ones, and within 25% four times in five, though small ones can be far off."}, "notes": ["The gradients are for atoms at rest. Vzz is the tensor's principal value of largest size. A coupling is the size of eQVzz/h, for the isotope's tabulated quadrupole moment Q (Stone, IAEA, INDC(NDS)-0833, 2021)."], "caution": "Some of these results are doubtful; see the notes after them.", "structure": {"cell": {"a": 5.072, "c": 6.176}, "sites": [["Y", "2c", "1/3", "2/3", 0.25], ["Mg", "2a", 0, 0, 0], ["Al", "2d", "1/3", "2/3", 0.75]], "relaxed_in": "r²SCAN", "starting_structure": "a calculated one from the Alexandria database"}, "values": {"sites": {"Y": {"Vzz_1e21_V_per_m2": -4.61, "asymmetry": 0.0}, "Mg": {"Vzz_1e21_V_per_m2": 0.09, "asymmetry": 0.0, "isotope": "25Mg", "quadrupole_coupling_size_MHz": 0.441, "highest_NQR_line_MHz": 0.132}, "Al": {"Vzz_1e21_V_per_m2": -0.93, "asymmetry": 0.0, "Vzz_axis": "along c (towards a neighbouring Y)", "isotope": "27Al", "quadrupole_coupling_size_MHz": 3.31, "highest_NQR_line_MHz": 0.992}}}, "ground_state": {"method": "r²SCAN", "program": "dft", "energy_above_hull_meV_per_atom": 45, "magnetic_order": "none"}, "notes_on_the_results": {"notes": ["By Löwdin's projections, Al's p orbital along the axis of Vzz holds 0.95 electrons, and the two across it 0.95 each on average. These counts move charge from anions to cations, so they compare only between sites with like neighbours, and to about 0.03 electron. In our tests an imbalance of under 0.2 electron followed the gradient poorly.", "At Y and Mg, a coarser mesh of k-points may change the gradient by up to a quarter, or by 0.04 × 10²¹ V/m² where it is small.", "The remaining notes are on the crystal's structure and ground state.", "The crystal lies 45 meV per atom above another structure of this formula, one from the Materials Project in space group P-62m."]}, "run_times": {"this_property": ["r²SCAN single point with electric field gradients, 2 runs (6 atoms): 15 s (1,859 k-points) and 21 s (3,328 k-points) on 4 vCPUs (Intel Xeon).", "r²SCAN single point (6 atoms, 800 k-points): 7 s on 4 vCPUs (AMD EPYC).", "Together these used 2.9 vCPU-minutes."]}}